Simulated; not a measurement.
{"formula": "Ti7Nb3", "space_group": "Immm", "property": "magnetic ground state among collinear orders", "method": {"name": "r²SCAN", "program": "dft", "known_error": "On metals with no moment on V to Ni or in an f shell in our tests, it told rightly whether a magnet has a net moment or is an antiferromagnet in 4 of 7, gave moments to 7 of 18 that have no magnetic order, and made weak magnets' moments several times too large. Its competing phases and elements may have used any of our builds. Put on one zero, their energies agreed within 0.13 meV per atom in nine of ten, but about one magnetic run in fifty ended in another state."}, "notes": ["The moments are spins alone, and a site's is that within a sphere whose radius is about 0.4 of its atom's shortest bond.", "A label such as Ti1 counts that element's sites, in the structure's order."], "caution": "Some of these results are doubtful; see the notes after them.", "values": {"magnetic_order": "ferromagnetic", "kind_of_order_is_decided_in_this_method": false, "net_moment_μB_per_formula_unit": 0.58, "magnetisation_T": 0.039, "site_moments_μB": {"Ti1": 0.27, "Ti2": 0.08, "Nb1": 0.04}, "spin_polarisation_at_fermi_level_percent": -1, "list_of_orders": [{"order": "parallel spins", "energy_meV_per_magnetic_atom": 0}, {"order": "no moments", "energy_meV_per_magnetic_atom": 1.8}, {"order": "spins opposed in all of the Ti1–Ti3 pairs at 3.02 Å", "energy_meV_per_magnetic_atom": 2.0}]}, "structure": {"cell": {"a": 4.562, "b": 5.589, "c": 13.671}, "sites": [["Ti", "2a", 0, 0, 0], ["Ti", "4j", 0.5, 0, 0.3006], ["Ti", "8l", 0, 0.2475, 0.3983], ["Nb", "2d", 0.5, 0, 0.5], ["Nb", "4i", 0, 0, 0.1989]], "relaxed_in": "r²SCAN", "starting_structure": "a calculated one from the Alexandria database"}, "ground_state": {"method": "r²SCAN", "program": "dft", "energy_above_hull_meV_per_atom": 67}, "notes_on_the_results": {"notes": ["By their coarse meshes of k-points, the list's energies can be several meV off.", "The polarisation is averaged over about 0.1 eV, and is negative since it favours the minority spin.", "The crystal's relaxation began in space group C2/m with 10 atoms in the primitive cell, and ended within 0.03 Å of the higher symmetry of space group Immm.", "The magnetic order is undecided, since the lowest states are too close to rank with confidence. One of them has opposed spins and no net moment, and the values are for another. DFT often gives a metal weak moments that the real one lacks, so this one's may not be real.", "This is the lowest state found from six collinear starts. The list's distances and energies, per magnetic atom, are from rougher runs with fewer k-points, on the structure relaxed from parallel spins. With the two compared states relaxed and with the full k-points, the best other state (spins opposed in all of the pairs at 3.02 Å) lies 0.7 meV per magnetic atom higher. The atoms that count as magnetic here are 1/7 of the Ti."]}}